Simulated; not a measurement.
{"formula": "GaV4S8", "space_group": "F-43m", "property": "relaxed structure and ground state", "method": {"name": "RPBE", "program": "dft", "in_general": "The crystal is relaxed with density functional theory in a plane-wave PAW code, using RPBE, a GGA functional, with spin. DFT starts from a learned potential's guess (PET-MAD or PET-OMat) where that lies near the starting structure, and from the starting structure too where the guess goes far. A few collinear magnetic orders are tried wherever a moment survives, and the relaxation keeps the starting symmetry unless such an order lowers it. All this is at 0 K, for perfectly ordered crystals, without zero-point energy, spin–orbit coupling, a Hubbard U or long-range dispersion forces.", "caveats": ["The ground state's runs didn't search the filling of the open d or f shell, so a state of lower energy, perhaps with a gap, may have been missed."]}, "notes": ["The V ions lie on a symmetry axis with their d level partly filled, and no run started from a Jahn–Teller distortion that alternates from ion to ion. So RPBE could have missed a gap that needs such a distortion, or an order of the orbitals or charges."], "structure": {"cell": {"a": 9.851}, "sites": [["Ga", "4a", 0, 0, 0], ["V", "16e", 0.3942, 0.3942, 0.3942], ["S", "16e", 0.1364, 0.1364, 0.1364], ["S", "16e", 0.6273, 0.6273, 0.6273]], "relaxed_in": "RPBE", "starting_structure": "a measured one from the Crystallography Open Database", "before_relaxation": {"space_group": "F-43m", "cell": {"a": 9.661}, "sites": [["Ga", "4a", 0, 0, 0], ["V", "16e", 0.394, 0.394, 0.394], ["S", "16e", 0.1358, 0.1358, 0.1358], ["S", "16e", 0.6293, 0.6293, 0.6293]]}}, "values": {"volume_Å3_per_atom": 18.38, "density_g_per_cm3": 3.68, "formation_energy_eV_per_atom": -0.852, "band_gap_eV": 0.0, "magnetic_order": "ferromagnetic", "net_spin_moment_μB_per_formula_unit": 5.0, "largest_atomic_spin_moment_μB": 1.1}, "measured": ["Measured at an unlisted temperature: a = 9.661 Å (Pocha et al., Chemistry of Materials 12, 2882, 2000; COD 4002263). The relaxed volume is 6.0% larger. In the measured cell, the relaxed fractional coordinates put every atom within 0.04 Å of its measured place."], "notes_on_the_results": {"notes": ["Relaxed GaV₄S₈: space group F-43m, 13 atoms in the primitive cell, 18.38 Å³ per atom, 3.68 g/cm³", "Neighbours: Ga has 4 S at 2.33 Å [GaS₄ tetrahedron]. V has 6 S (3 at 2.32 and 3 at 2.57 Å) and 3 V at 2.95 Å [VS₆ octahedron, uneven bonds, angles 76 to 100°]. S1 has 1 Ga at 2.33 Å and 3 V at 2.57 Å. S2 has 3 V at 2.32 Å.", "Formation energy: −0.852 eV per atom, from α-Ga (space group Cmce), bcc V (space group Im-3m) and orthorhombic S₈ (space group Fddd).", "Magnetism: ferromagnetic, with a net moment of 5.00 μB per formula unit (μ₀M = 0.244 T). The moments within atomic spheres, whose radii are about 0.4 of each atom's shortest bond and so grow with it, are V 1.10, S1 −0.04, S2 −0.05 μB.", "This is the lowest state found from six collinear starts. On the structure relaxed from parallel spins, rougher runs with fewer k-points give the states these energies in meV per V, by the share of V–V pairs that are opposed: parallel, 0; none at 2.95 Å, 2/3 at 4.02 Å and 2/3 at 6.06 Å, +13.9; 2/3 at 2.95 Å, 2/3 at 4.02 Å and 2/3 at 6.06 Å (0.6 to 1.0 μB on V), +47; 2/3 at 2.95 Å, none at 4.02 Å and 2/3 at 6.06 Å (0.8 μB on V), +47. With each relaxed and with the full k-points, the best other state lies 12.4 meV per V higher. The list leaves out further states, from +50 up.", "Band gap (RPBE): none, so it is a metal. The density of states at the Fermi level, averaged over about 0.1 eV, is 0.29 per eV per atom. Its spin polarisation is 100%, in favour of the minority spin. It is a half-metal: the majority spin has a gap of 0.87 eV, with the Fermi level 0.34 eV above the gap's lower edge."]}, "run_times": {"this_calculation": ["RPBE single point, 8 runs: from 5 s (13 atoms, 5×5×5 k-mesh, light settings) to 22 s (26 atoms, 64 k-points, spin-polarised, light settings) on 4 vCPUs (AMD EPYC), summing to 1.8 min.", "RPBE single point, 2 runs (26 atoms, spin-polarised): 20 s (64 k-points, light settings) and 28 s (216 k-points) on 16 vCPUs.", "RPBE relaxation, 3 runs (spin-polarised): from 18 s to 30 s (both of those: 13 atoms, 6×6×6 k-mesh, 6 steps) on 16 vCPUs, summing to 70 s.", "RPBE relaxation (13 atoms, 6×6×6 k-mesh, 5 steps): 12 s on 4 vCPUs (AMD EPYC).", "RPBE single point (13 atoms, 5×5×5 k-mesh, spin-polarised, light settings): 38 s on 4 vCPUs (AMD EPYC).", "RPBE single point (13 atoms, 5×5×5 k-mesh, spin-polarised, light settings): 27 s on 16 vCPUs (AMD EPYC).", "RPBE single point with band energies (13 atoms, 432 k-points, bands at 45 k-points, spin-polarised): 20 s on 16 vCPUs (Intel Xeon).", "RPBE single point with band energies (13 atoms, 432 k-points, bands at 19 k-points, spin-polarised): 17 s on 4 vCPUs (AMD EPYC).", "Together these used 55 vCPU-minutes."]}}